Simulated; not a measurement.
{"formula": "Nd3WO6(BO3)", "space_group": "P6_3", "property": "band gap under pressure", "method": {"name": "r²SCAN, from cells of slightly less and more volume with the shape and atoms relaxed, at 0 K", "program": "our DFT code", "known_error": "In our tests of r²SCAN on nine mostly stiff crystals without moments, the gap's dE/d ln V was on average 1.0 eV from the measured one and its dE/dP 7 meV per GPa, though a soft crystal's error per GPa can be many times that; none of those tests used our PAW files with 4f in the core."}, "notes": ["With 4f held in the core, the band edges are those of the other electrons, and the real crystal may have a 4f level between them.", "The slopes leave out spin–orbit coupling, which can change them.", "The remaining notes are on the crystal's structure and ground state.", "Nd is calculated as trivalent, with its 4f electrons held in the core, so their moment and levels are left out. Its PAW file is pslibrary's, regenerated with an added f projector that was set by agreement with VASP.", "The gap in r²SCAN is usually too narrow, but the 4f levels that are left out, above all Pr's and Tb's, can really lie inside a wide gap, and make the real one narrower still.", "The ground state's values with spin–orbit coupling are our DFT code's without it, plus the changes that VASP finds in r²SCAN, since our DFT code can't add it with our PAW files that hold 4f electrons in the core."], "caution": "Some of these results are doubtful; see the notes after them.", "structure": {"cell": {"a": 8.709, "c": 5.532}, "sites": [["Nd", "6c", 0.0841, 0.3589, 0], ["W", "2b", "1/3", "2/3", 0.4588], ["B", "2a", 0, 0, 0.3425], ["O", "6c", 0.046, 0.1755, 0.3505], ["O", "6c", 0.1389, 0.621, 0.2329], ["O", "6c", 0.2003, 0.7288, 0.6615]], "relaxed_in": "r²SCAN", "starting_structure": "a calculated one from the Materials Project"}, "values": {"gap_slope_with_pressure_meV_per_GPa": 3.7, "gap_slope_with_log_volume_eV": -0.49, "least_direct_gap_slope_with_log_volume_eV": null, "hydrostatic_bulk_modulus_GPa": 133}, "ground_state": {"method": "r²SCAN", "program": "our DFT code", "energy_above_hull_meV_per_atom": 0, "band_gap_eV": 3.81, "band_gap_with_spin_orbit_eV": 3.75, "magnetic_order_without_4f_moments": "none"}, "notes_on_the_results": {"notes": ["With 2% less and more volume (steps of 0.02 in ln V), and the shape and atoms relaxed, the pressure changes by +2.75 and −2.57 GPa, which is a bulk modulus of 133 GPa. Each 1% of volume changes a by 0.32% and c by 0.35%.", "The r²SCAN gap changes by +6 meV when squeezed and by −14 meV when stretched, so dE/d ln V is −0.49 eV and dE/dP is 3.7 meV per GPa. The two sides differ, so that slope is rough.", "The least direct gap changes by −2 meV when squeezed and by −9 meV when stretched. Those make no single slope. The squeezed side alone gives a dE/d ln V of 0.09 eV and the stretched side −0.45, and neither counts as a result.", "A slope of under 1 eV in the volume is within the method's error, so even its sign is unsure."]}, "run_times": {"this_property": ["Our DFT code, r²SCAN relaxation in a fixed cell, 5 runs (28 atoms, 175 k-points): from 22 s (1 step) to 70 s (6 steps) on 16 vCPUs (AMD EPYC), summing to 3.9 min.", "Our DFT code, r²SCAN single point with band energies, 3 runs (28 atoms, bands at 30 k-points): from 16 s (36 k-points) to 27 s (45 k-points) on 16 vCPUs (AMD EPYC), summing to 63 s.", "Together these used 79 vCPU-minutes."]}}